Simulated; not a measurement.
{"formula": "Cu2BeGeSe4", "space_group": "I-42m", "property": "surface energy and work function", "of": {"face": "(0 0 1)", "termination": "half a plane of Cu, with 2 Se at 1.43 Å beneath it as cut"}, "method": {"name": "r²SCAN on a slab", "program": "dft", "known_error": "In our r²SCAN tests, work functions were 0.2 eV too low on average and up to 0.7 (37 faces of 16 crystals), and five elements' mean surface energies within 21% of measurement; compounds' are untested."}, "notes": ["The surface stress is rough: in our test on one face of a metal, it went from 0.8 to 1.9 N/m with the mesh and the thickness.", "The cut leaves half of one plane on each side, and a face that ends in a whole plane can have very different values.", "The cut breaks 13.8 Cu–Se (2.38 Å) bonds per nm², for the two new faces together.", "The slab is bare and stoichiometric. A learned potential (PET-OMat) chose its cut and starting positions, from which r²SCAN relaxed it. A reconstruction may have been missed, and no other thickness was tried.", "The remaining notes are on the crystal's structure and ground state.", "r²SCAN puts Cu's and Ag's filled d levels too high, so such a compound's gap is typically 0.6 to 1.1 eV too narrow, and can close."], "caution": "Some of these results are doubtful; see the notes after them.", "structure": {"cell": {"a": 5.382, "c": 11.213}, "sites": [["Cu", "4d", 0, 0.5, 0.25], ["Be", "2a", 0, 0, 0], ["Ge", "2b", 0, 0, 0.5], ["Se", "8i", 0.238, 0.238, 0.1225]], "relaxed_in": "r²SCAN", "starting_structure": "a calculated one, made by putting other elements into a structure from the Materials Project or the Crystallography Open Database and relaxing it with the learned potential PET-OMat", "slab": {"atoms": 24, "thickness_A": 16.8, "surface_cell": {"a": 5.38, "b": 5.38, "gamma": 90.0}}}, "values": {"surface_energy_J_per_m2": 0.48, "work_function_eV": null, "tensile_surface_stress_averaged_over_directions_N_per_m": -0.3, "outer_atoms_move_out_from_slab_middle_A": {"Cu": -1.02}}, "ground_state": {"method": "r²SCAN", "program": "dft", "energy_above_hull_meV_per_atom": 36, "magnetic_order": "none"}, "notes_on_the_results": {"notes": ["The crystal has next to no gap, but the slab has one of 0.32 eV, and its Fermi level is taken at the middle of that. So its levels are unreliable, and aren't given as values.", "Relaxing moves Cu atoms by up to 1.0 Å, so the values are of a face that has rearranged, and may no longer end as it was cut."]}, "run_times": {"this_property": ["The learned potential PET-OMat, first guess at the structure, which DFT may not use (8 atoms): 8 s on 4 vCPUs (Intel Xeon).", "The learned potential PET-OMat, screening and relaxations of candidate slabs, 3 runs (at most 112 atoms): from 43 s (1 face) to 4.0 min (13 faces) on 16 vCPUs, summing to 5.8 min.", "r²SCAN relaxation in a fixed cell (24 atoms, 36 k-points, cell with vacuum, 5 steps): 1.8 min on 4 vCPUs (AMD EPYC 9R45).", "r²SCAN single point, 3 runs: from 1.7 min (8 atoms, 1,152 k-points) to 2.2 min (8 atoms, 1,452 k-points) on 4 vCPUs, summing to 5.8 min.", "r²SCAN relaxation in a fixed cell, 2 runs (cell with vacuum): 60 s (24 atoms, 49 k-points, 5 steps) and 1.8 min (48 atoms, 21 k-points, 7 steps) on 16 vCPUs (Intel Xeon).", "r²SCAN single point, 3 runs: from 66 s (24 atoms, 121 k-points, cell with vacuum) to 2.5 min (48 atoms, 55 k-points, cell with vacuum) on 16 vCPUs (Intel Xeon), summing to 5.2 min.", "r²SCAN single point with band energies, 2 runs (cell with vacuum): 94 s (24 atoms, 121 k-points, bands at 28 k-points) and 1.9 min (48 atoms, 55 k-points, bands at 18 k-points) on 16 vCPUs.", "Together these used 5.1 vCPU-hours.", "These runs were for 3 cuts of its faces together."]}}